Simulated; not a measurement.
{"molecule": "Hf(NH2)2(NMe2)2", "what": "How diamidobis(dimethylamido)hafnium ionises, takes up an electron and breaks into ions, in the gas", "formula": "C4H16HfN4", "ligands": {"NH2": "amido", "NMe2": "dimethylamido"}, "about": "Each species is calculated as one molecule in vacuum, in its lowest form found. Molecules are chosen to fill series, and some have never been made.", "series": ["The ions of M(NH2)2(NMe2)2, in the gas", "The ions of Hf(NMe2)2X2, in the gas", "The ions of Hf(NH2)2X2, in the gas", "The ions of Hf(NH2)ₙ(NMe2)2, in the gas", "The ions of Hf(NH2)₄₋ₙ(NMe2)ₙ, in the gas", "The ions of Hf(NH2)2(NMe2)ₙ, in the gas", "Ions by the loss of NH2 from M(NH2)2(NMe2)2, in the gas", "Ions by the loss of X from Hf(NMe2)2X2, in the gas", "Ions by the loss of NH2 from Hf(NH2)2X2, in the gas", "Ions by the loss of NH2 from Hf(NH2)₄₋ₙ(NMe2)ₙ, in the gas", "Ions by the loss of NH2 from Hf(NH2)2(NMe2)ₙ, in the gas", "Ions by the loss of NMe2 from M(NH2)2(NMe2)2, in the gas", "Ions by the loss of NMe2 from Hf(NMe2)2X2, in the gas", "Ions by the loss of X from Hf(NH2)2X2, in the gas", "Ions by the loss of NMe2 from Hf(NH2)ₙ(NMe2)2, in the gas", "Ions by the loss of NMe2 from Hf(NH2)₄₋ₙ(NMe2)ₙ, in the gas"], "method": {"program": "PySCF 2.15.1, with density fitting. Our own code converges most of its orbitals, by direct minimisation, moves the atoms, and does some of its sums in a faster order.", "structures": "Relaxed in ωB97X-D3(BJ) and def2-TZVP (def2-SVP on C and H past 12 atoms), with core potentials beyond Kr, and with diffuse s and p functions for an anion. Differences of its forces gave the harmonic vibrations. Hirshfeld's charges and spins rest on spherical, spin-restricted Hartree–Fock atoms in their ground configurations, with fractional fillings.", "search": "A neutral's shapes, conformers and spins were searched with the learned potential OrbMol-v2, and then with DFT. Each ion was relaxed in its likely spins, first in def2-SVP, from the neutral's structure, from forms that the potential proposed and, with up to 8 atoms, from stretched and bent ones. NMe2⁺ also started with a hydrogen moved on to the radical's N, O or S. An ion is given in the lowest form that any start reached, even if its bonds changed. Other isomers weren't searched for, and may lie lower.", "energies": "Differences of single points on those structures, with all electrons and scalar relativity (X2C), in x2c-TZVPPall with diffuse s, p and d functions (on H, x2c-TZVPall with a diffuse s). Each electronic state is the lowest found in ωB97X-D3(BJ), and the other methods start from it. Open shells are unrestricted, and so is a singlet where that was found to lower it. The main method is ωB97M-V, whose VV10 term is added after convergence, and B2GP-PLYP is a double hybrid. Each species has the spin that is lowest in ωB97M-V, unless all three other functionals put another lower. PBE0, and r²SCAN more so, tend to spread a hole or an extra electron too widely, which makes such ions too stable. An anion counts only if it holds its electron, in ωB97M-V and at its own structure, since the energy of one that doesn't depends on the basis.", "shared_terms": "Every method's value includes the same spin–orbit shift, from two-component X2C with Boettger's screening, in a split-valence basis, with 30% exact and 70% non-collinear Slater exchange, whose spin part is scaled where a transition metal's spin would otherwise change. In tests that scaling itself lowered a state by up to 0.14 eV (2% of an ionisation energy), and which states had it isn't recorded. The shift can also miss much of a degenerate level's lowering, which matters most in small radicals of heavy metals. Adiabatic values and thresholds are for 0 K, with the same unscaled zero-point energies. Vertical ones have none. An affinity is positive where the anion lies below the neutral.", "neutrals_whose_search_was_refined_in_PBE0-D3(BJ)_in_dft": ["Hf(NH2)2(NMe2)2", "Hf(NH2)(NMe2)2", "NH2", "Hf(NH2)2(NMe2)", "NMe2"]}, "checks_against_measurements": ["On 24 measured vertical ionisation energies of transition metals' compounds (d⁰ and d¹⁰ halides and oxides, metallocenes and two carbonyls), ωB97M-V is off by a mean of 0.22 eV (2.3%), which passes the limit of 5% that was set beforehand, as do its trends. It had no case like this one, so this counts as unchecked.", "On 23 measured adiabatic ionisation energies of transition metals' compounds (small oxides, carbonyls, Cp compounds and three monofluorides), ωB97M-V is off by a mean of 0.22 eV (2.9%), which passes the limit of 5% that was set beforehand, as do its trends. It had no case like this one, so this counts as unchecked.", "On 16 measured thresholds of dissociative ionisation (of halomethanes, three hydrides and three carbonyls), ωB97M-V is off by a mean of 0.25 eV (2.1%), which passes the limit of 3% that was set beforehand, as do its trends. It had no case like this one, so this counts as unchecked.", "Vertical affinities and the other thresholds have no check of their own."], "check_of_the_search": "120 of these molecules, of up to 25 atoms, were drawn at random and calculated again from other starts, with twice the search. Of 63 main-group ones, 59 kept their ionisation energies and adiabatic affinity within 0.05 eV (about 0.5% of an ionisation energy), and in 1 a value changed by over 0.2 eV or only one search found the ion. Of 57 with a transition metal, 54 kept their ionisation energies and adiabatic affinity within 0.05 eV (about 0.5% of an ionisation energy), and in none a value changed by over 0.2 eV or only one search found the ion.", "check_in_a_second_code": "Psi4 1.11 repeated ωB97M-V's single points for 56 small molecules drawn at random, from its own first guess and with no search for the electronic state. Of 99 adiabatic ionisation energies and affinities, 88 agree within 0.02 eV (about 0.2% of an ionisation energy, or 1% of an affinity), and 9 differ by over 0.1 eV. In 8 of those Psi4's total energies are the higher, as they would be if it stopped in a higher state. The median difference is 0.3 meV. ", "ionisation": {"vertical_ionisation_energy": {"eV": {"ωB97M-V": 7.83, "PBE0-D3(BJ)": 7.47, "r²SCAN-D4": 7.19, "B2GP-PLYP-D3(BJ)": 7.82}, "agreement": "They agree on its sign, and span 0.64 eV (8% of ωB97M-V's).", "of_which_eV": {"spin–orbit": 0.0}}, "adiabatic_ionisation_energy": {"eV": {"ωB97M-V": 7.09, "PBE0-D3(BJ)": 6.85, "r²SCAN-D4": 6.72, "B2GP-PLYP-D3(BJ)": 7.05}, "agreement": "They agree on its sign, and span 0.37 eV (5% of ωB97M-V's).", "of_which_eV": {"zero-point": -0.01, "spin–orbit": 0.01}}, "the_ion's_relaxation_from_the_neutral's_structure_in_ωB97M-V_eV": -0.74, "the_orbital_that_is_emptied_in_ωB97M-V": {"percent_on": {"N 2p": 72, "H 1s": 17, "Hf 5d": 6}, "rms_radius_Å": 1.7, "without_that_electron_it_is_a": "doublet"}}, "attachment": {"notes": ["At the neutral's structure, Hf(NH2)2(NMe2)2⁻ isn't bound in these calculations, so no vertical affinity is given.", "No form of Hf(NH2)2(NMe2)2⁻ was found that holds its electron and lies less than 1 eV above Hf(NH2)2(NMe2)2, in ωB97X-D3(BJ) and without zero-point energy."]}, "breaking": {"a_threshold_is": "The least energy that an electron has to bring, for two parts at rest in their lowest forms. An ion can appear later than that, since no barrier or rate of breaking is calculated, and attachment happens only at the molecule's resonances, which aren't calculated either. A negative threshold means that the step gives out energy. To break a bond into neutrals or an ion pair, an electron usually has to excite the molecule first, which can take several eV more than the energy given. Only the breaks that are listed were calculated, and another, such as one within a ligand or the loss of H2 or HX, may need less.", "breaks": [{"parts": [{"species": "Hf(NH2)(NMe2)2", "name": "amidobis(dimethylamido)hafnium", "spins": {"Hf(NH2)(NMe2)2": "doublet", "Hf(NH2)(NMe2)2⁺": "singlet", "Hf(NH2)(NMe2)2⁻": "singlet"}, "in_ωB97M-V_eV": {"adiabatic ionisation energy": 5.41, "adiabatic electron affinity": 0.17}}, {"species": "NH2", "name": "amino radical", "spins": {"NH2": "doublet", "NH2⁺": "triplet", "NH2⁻": "singlet"}, "in_ωB97M-V_eV": {"adiabatic ionisation energy": 11.11, "adiabatic electron affinity": 0.67}}], "thresholds": [{"bond dissociation energy at 0 K": "Hf(NH2)2(NMe2)2 → Hf(NH2)(NMe2)2 + NH2", "eV": {"ωB97M-V": 4.65, "PBE0-D3(BJ)": 4.42, "r²SCAN-D4": 4.36, "B2GP-PLYP-D3(BJ)": 4.59}, "agreement": "They agree on its sign, and span 0.29 eV (6% of ωB97M-V's).", "of_which_eV": {"zero-point": -0.15, "spin–orbit": 0.04}}, {"dissociative ionisation": "e⁻ + Hf(NH2)2(NMe2)2 → Hf(NH2)(NMe2)2⁺ + NH2 + 2 e⁻", "eV": {"ωB97M-V": 10.06, "PBE0-D3(BJ)": 9.85, "r²SCAN-D4": 9.83, "B2GP-PLYP-D3(BJ)": 9.96}, "agreement": "They agree on its sign, and span 0.23 eV (2% of ωB97M-V's).", "of_which_eV": {"zero-point": -0.08, "spin–orbit": 0.01}, "dissociation_energy_of_Hf(NH2)2(NMe2)2⁺_into_these_in_ωB97M-V_eV": 2.97}, {"dissociative ionisation": "e⁻ + Hf(NH2)2(NMe2)2 → Hf(NH2)(NMe2)2 + NH2⁺ + 2 e⁻", "eV": {"ωB97M-V": 15.75, "PBE0-D3(BJ)": 15.52, "r²SCAN-D4": 15.44, "B2GP-PLYP-D3(BJ)": 15.68}, "agreement": "They agree on its sign, and span 0.31 eV (2% of ωB97M-V's).", "of_which_eV": {"zero-point": -0.22, "spin–orbit": 0.04}, "dissociation_energy_of_Hf(NH2)2(NMe2)2⁺_into_these_in_ωB97M-V_eV": 8.67}, {"dissociative attachment": "e⁻ + Hf(NH2)2(NMe2)2 → Hf(NH2)(NMe2)2⁻ + NH2", "eV": {"ωB97M-V": 4.48, "PBE0-D3(BJ)": 4.32, "r²SCAN-D4": 4.3, "B2GP-PLYP-D3(BJ)": 4.34}, "agreement": "They agree on its sign, and span 0.18 eV (4% of ωB97M-V's).", "of_which_eV": {"zero-point": -0.24, "spin–orbit": 0.05}}, {"dissociative attachment": "e⁻ + Hf(NH2)2(NMe2)2 → Hf(NH2)(NMe2)2 + NH2⁻", "eV": {"ωB97M-V": 3.98, "PBE0-D3(BJ)": 3.88, "r²SCAN-D4": 3.83, "B2GP-PLYP-D3(BJ)": 3.95}, "agreement": "They agree on its sign, and span 0.15 eV (4% of ωB97M-V's).", "of_which_eV": {"zero-point": -0.17, "spin–orbit": 0.04}}, {"ion pair": "e⁻ + Hf(NH2)2(NMe2)2 → Hf(NH2)(NMe2)2⁺ + NH2⁻ + e⁻", "eV": {"ωB97M-V": 9.39, "PBE0-D3(BJ)": 9.31, "r²SCAN-D4": 9.29, "B2GP-PLYP-D3(BJ)": 9.32}, "agreement": "They agree on its sign, and span 0.10 eV (1% of ωB97M-V's).", "of_which_eV": {"zero-point": -0.09, "spin–orbit": 0.01}}]}, {"parts": [{"species": "Hf(NH2)2(NMe2)", "name": "diamido(dimethylamido)hafnium", "spins": {"Hf(NH2)2(NMe2)": "doublet", "Hf(NH2)2(NMe2)⁺": "singlet", "Hf(NH2)2(NMe2)⁻": "singlet"}, "in_ωB97M-V_eV": {"adiabatic ionisation energy": 5.57, "adiabatic electron affinity": 0.21}}, {"species": "NMe2", "name": "dimethylaminyl radical", "spins": {"NMe2": "doublet", "NMe2⁺": "singlet", "NMe2⁻": "singlet"}, "in_ωB97M-V_eV": {"adiabatic ionisation energy, to NMe2⁺ (rearranged)": 5.76, "adiabatic electron affinity": 0.47}, "notes": ["NMe2⁺ has 1 stretched or broken C–H bond (1.97 Å) and 1 new N–H contact at a bonding distance (1.02 Å).", "In the search's def2-SVP, the lowest form with the neutral's bonds is a triplet 3.2 eV higher, which may not be a minimum."]}], "thresholds": [{"bond dissociation energy at 0 K": "Hf(NH2)2(NMe2)2 → Hf(NH2)2(NMe2) + NMe2", "eV": {"ωB97M-V": 4.08, "PBE0-D3(BJ)": 3.88, "r²SCAN-D4": 3.79, "B2GP-PLYP-D3(BJ)": 4.14}, "agreement": "They agree on its sign, and span 0.35 eV (9% of ωB97M-V's).", "of_which_eV": {"zero-point": -0.13, "spin–orbit": 0.05}}, {"dissociative ionisation": "e⁻ + Hf(NH2)2(NMe2)2 → Hf(NH2)2(NMe2)⁺ + NMe2 + 2 e⁻", "eV": {"ωB97M-V": 9.65, "PBE0-D3(BJ)": 9.47, "r²SCAN-D4": 9.42, "B2GP-PLYP-D3(BJ)": 9.7}, "agreement": "They agree on its sign, and span 0.28 eV (3% of ωB97M-V's).", "of_which_eV": {"zero-point": -0.05, "spin–orbit": 0.03}, "dissociation_energy_of_Hf(NH2)2(NMe2)2⁺_into_these_in_ωB97M-V_eV": 2.56}, {"dissociative ionisation": "e⁻ + Hf(NH2)2(NMe2)2 → Hf(NH2)2(NMe2) + NMe2⁺ (rearranged) + 2 e⁻", "eV": {"ωB97M-V": 9.84, "PBE0-D3(BJ)": 9.76, "r²SCAN-D4": 9.78, "B2GP-PLYP-D3(BJ)": 9.87}, "agreement": "They agree on its sign, and span 0.11 eV (1% of ωB97M-V's).", "of_which_eV": {"zero-point": 0.02, "spin–orbit": 0.05}, "dissociation_energy_of_Hf(NH2)2(NMe2)2⁺_into_these_in_ωB97M-V_eV": 2.75}, {"dissociative attachment": "e⁻ + Hf(NH2)2(NMe2)2 → Hf(NH2)2(NMe2)⁻ + NMe2", "eV": {"ωB97M-V": 3.88, "PBE0-D3(BJ)": 3.73, "r²SCAN-D4": 3.69, "B2GP-PLYP-D3(BJ)": 3.84}, "agreement": "They agree on its sign, and span 0.19 eV (5% of ωB97M-V's).", "of_which_eV": {"zero-point": -0.21, "spin–orbit": 0.05}}, {"dissociative attachment": "e⁻ + Hf(NH2)2(NMe2)2 → Hf(NH2)2(NMe2) + NMe2⁻", "eV": {"ωB97M-V": 3.62, "PBE0-D3(BJ)": 3.48, "r²SCAN-D4": 3.39, "B2GP-PLYP-D3(BJ)": 3.68}, "agreement": "They agree on its sign, and span 0.29 eV (8% of ωB97M-V's).", "of_which_eV": {"zero-point": -0.21, "spin–orbit": 0.05}}, {"ion pair": "e⁻ + Hf(NH2)2(NMe2)2 → Hf(NH2)2(NMe2)⁺ + NMe2⁻ + e⁻", "eV": {"ωB97M-V": 9.19, "PBE0-D3(BJ)": 9.07, "r²SCAN-D4": 9.02, "B2GP-PLYP-D3(BJ)": 9.23}, "agreement": "They agree on its sign, and span 0.21 eV (2% of ωB97M-V's).", "of_which_eV": {"zero-point": -0.13, "spin–orbit": 0.03}}]}], "notes": ["In ωB97M-V the lowest dissociative ionisation here is e⁻ + Hf(NH2)2(NMe2)2 → Hf(NH2)2(NMe2)⁺ + NMe2 + 2 e⁻, at 9.65 eV. It's the lowest in the other methods too.", "In ωB97M-V the lowest dissociative attachment here is e⁻ + Hf(NH2)2(NMe2)2 → Hf(NH2)2(NMe2) + NMe2⁻, at 3.62 eV. It's the lowest in the other methods too."]}, "structures": [{"species": "Hf(NH2)2(NMe2)2", "spin": "singlet", "in_ωB97X-D3(BJ)": {"parts": [{"part": "Hf", "count": 1, "Hirshfeld_charge_e": 0.73}, {"part": "NH2", "count": 2, "distances_Å": {"Hf–N": 2.058}, "Hirshfeld_charge_e": -0.2}, {"part": "NMe2", "count": 1, "distances_Å": {"Hf–N": 2.043}, "Hirshfeld_charge_e": -0.16}, {"part": "NMe2", "count": 1, "distances_Å": {"Hf–N": 2.033}, "Hirshfeld_charge_e": -0.15}], "angles_degrees": {"N–Hf–N": [108, 109, 110, 112]}, "zero_point_energy_eV": 5.777, "atoms_Å": "Hf 0.000 0.000 0.000; N 1.443 -1.184 0.866; H 1.760 -2.078 0.515; H 2.035 -0.917 1.642; N 0.442 1.992 0.320; H -0.038 2.588 0.982; H 1.121 2.555 -0.173; C -1.082 -1.019 -2.836; N -0.055 -0.454 -1.991; C 1.138 -0.064 -2.716; H -1.965 -1.290 -2.235; H -0.734 -1.937 -3.350; H -1.411 -0.309 -3.621; H 1.612 -0.920 -3.236; H 1.898 0.344 -2.022; H 0.935 0.720 -3.473; C -2.871 0.404 0.223; N -1.816 -0.390 0.827; C -2.287 -1.283 1.861; H -2.457 1.069 -0.561; H -3.381 1.056 0.960; H -3.644 -0.225 -0.262; H -3.033 -2.005 1.472; H -2.769 -0.731 2.693; H -1.445 -1.856 2.277"}}, {"species": "Hf(NH2)2(NMe2)2⁺", "spin": "doublet", "⟨S²⟩_in_ωB97M-V": 0.76, "starts_relaxed": {"by the learned potential": 36, "by DFT": 3}, "in_ωB97X-D3(BJ)": {"parts": [{"part": "Hf", "count": 1, "Hirshfeld_charge_e": 0.83, "Hirshfeld_spin": -0.01}, {"part": "NH2", "count": 2, "distances_Å": {"Hf–N": 2.018}, "Hirshfeld_charge_e": -0.12, "Hirshfeld_spin": 0.0}, {"part": "NMe2", "count": 1, "distances_Å": {"Hf–N": 1.997}, "Hirshfeld_charge_e": 0.01, "Hirshfeld_spin": 0.09}, {"part": "NMe2", "count": 1, "distances_Å": {"Hf–N": 2.233}, "Hirshfeld_charge_e": 0.39, "Hirshfeld_spin": 0.91}], "angles_degrees": {"N–Hf–N": [96, 104, 105, 116]}, "zero_point_energy_eV": 5.771, "atoms_Å": "Hf 0.000 0.000 0.000; N 1.635 -0.822 0.852; H 2.130 -0.450 1.655; H 2.179 -1.600 0.497; N -0.372 1.926 0.482; H 0.014 2.394 1.295; H -0.858 2.628 -0.066; C -1.268 0.300 -2.696; N -0.351 -0.506 -1.900; C 0.256 -1.610 -2.629; H -1.701 1.112 -2.084; H -2.104 -0.309 -3.082; H -0.757 0.769 -3.554; H -0.512 -2.302 -3.016; H 0.929 -2.184 -1.970; H 0.853 -1.247 -3.483; C -3.056 -0.578 0.857; N -1.721 -1.125 0.870; C -1.613 -2.466 1.390; H -3.054 0.452 0.479; H -3.475 -0.589 1.879; H -3.710 -1.209 0.228; H -2.306 -3.139 0.855; H -1.913 -2.470 2.455; H -0.583 -2.835 1.308"}}], "run_times": ["ωB97X-D3(BJ) relaxations of a neutral species, with its vibrations, and its single points in four functionals and with spin–orbit coupling, and its ions at that structure, its Hartree–Fock orbitals and its dipole in small fields, in PySCF (25 atoms): 1,588 s on 16 vCPUs (Intel Xeon).", "search over the ions' shapes, conformers and spins, with the learned potential OrbMol-v2, 5 runs (3 to 25 atoms): 16 to 300 s each on 4 vCPUs (AMD EPYC).", "ωB97X-D3(BJ) relaxations of a cation, with its vibrations, and its single points in four functionals and with spin–orbit coupling, in PySCF (25 atoms): 1,633 s on 16 vCPUs (AMD EPYC).", "ωB97X-D3(BJ) relaxations of an anion, in PySCF (25 atoms): 1,450 s on 16 vCPUs (AMD EPYC).", "ωB97X-D3(BJ) relaxations of a neutral species, with its vibrations, and its single points in four functionals and with spin–orbit coupling, and its ions at that structure, its Hartree–Fock orbitals and its dipole in small fields, in PySCF, 2 runs (16 to 22 atoms): 1,235 to 2,292 s each on 8 vCPUs (AMD EPYC).", "ωB97X-D3(BJ) relaxations of a cation, with its vibrations, and its single points in four functionals and with spin–orbit coupling, in PySCF, 2 runs (16 to 22 atoms): 851 to 1,799 s each on 8 vCPUs (AMD EPYC).", "ωB97X-D3(BJ) relaxations of an anion, with its vibrations, and its single points in four functionals and with spin–orbit coupling, in PySCF, 2 runs (16 to 22 atoms): 1,416 to 2,368 s each on 8 vCPUs (AMD EPYC).", "ωB97X-D3(BJ) relaxations of a neutral species, with its vibrations, and its single points in four functionals and with spin–orbit coupling, and its ions at that structure, its Hartree–Fock orbitals and its dipole in small fields, in PySCF, 2 runs (3 to 9 atoms): 36 to 333 s each on 4 vCPUs (AMD EPYC).", "ωB97X-D3(BJ) relaxations of a cation, with its vibrations, and its single points in four functionals and with spin–orbit coupling, in PySCF, 2 runs (3 to 9 atoms): 22 to 185 s each on 4 vCPUs (AMD EPYC, Intel Xeon).", "ωB97X-D3(BJ) relaxations of an anion, with its vibrations, and its single points in four functionals and with spin–orbit coupling, in PySCF, 2 runs (3 to 9 atoms): 26 to 236 s each on 4 vCPUs (AMD EPYC)."]}